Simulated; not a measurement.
{"formula": "MgZnS2", "space_group": "R3m", "property": "band gap under pressure", "method": {"name": "r²SCAN, from cells of slightly less and more volume with the shape and atoms relaxed, at 0 K", "program": "dft", "known_error": "In our tests of r²SCAN on nine mostly stiff crystals without moments, the gap's dE/d ln V was on average 1.0 eV from the measured one and its dE/dP 7 meV per GPa, though a soft crystal's error per GPa can be many times that."}, "notes": ["The remaining notes are on the crystal's structure and ground state.", "The gap in r²SCAN is typically 20 to 30% too narrow, by our tests."], "values": {"gap_slope_with_pressure_meV_per_GPa": 63.6, "gap_slope_with_log_volume_eV": -4.31, "least_direct_gap_slope_with_log_volume_eV": -4.31, "hydrostatic_bulk_modulus_GPa": 67.8}, "structure": {"cell": {"a": 3.904, "c": 19.182}, "sites": [["Mg", "3a", 0, 0, 0], ["Zn", "3a", 0, 0, 0.4997], ["S", "3a", 0, 0, 0.378], ["S", "3a", 0, 0, 0.8721]], "relaxed_in": "r²SCAN", "starting_structure": "a calculated one from the Alexandria database"}, "ground_state": {"method": "r²SCAN", "program": "dft", "energy_above_hull_meV_per_atom": 34, "band_gap_eV": 3.03, "magnetic_order": "none"}, "notes_on_the_results": {"notes": ["With 2% less and more volume (steps of 0.02 in ln V), and the shape and atoms relaxed, the pressure changes by +1.41 and −1.30 GPa, which is a bulk modulus of 67.8 GPa. Each 1% of volume changes a by 0.34% and c by 0.32%.", "The r²SCAN gap changes by +87 meV when squeezed and by −86 meV when stretched, so dE/d ln V is −4.31 eV and dE/dP is 63.6 meV per GPa.", "The gap stays direct, so the least direct gap has nearly the same slope."]}, "run_times": {"this_property": ["r²SCAN relaxation in a fixed cell, 5 runs (4 atoms, 500 k-points): from 7 s (1 step) to 16 s (4 steps) on 4 vCPUs (AMD EPYC), summing to 54 s.", "r²SCAN single point with band energies, 3 runs (4 atoms, 108 k-points): from 5 s (bands at 35 k-points) to 5 s (bands at 46 k-points) on 4 vCPUs (AMD EPYC), summing to 15 s.", "Together these used 4.6 vCPU-minutes."]}}